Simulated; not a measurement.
{"formula": "Nb2Mn3Ru", "space_group": "P6_3/mmc", "property": "plasma frequency and Fermi velocity", "method": {"name": "r²SCAN", "program": "The DFT code and BoltzTraP2 26.3.1", "known_error": "In our tests on 28 metals, its plasma frequencies missed the measured ones by 13% in the median and were mostly too high, most of all in the magnets Fe and FeSn, at 1.7 and 2.6 times the measured."}, "notes": ["BoltzTraP2 interpolated the bands from 1260 irreducible k-points. The sums over the Fermi surface are at 300 K, without spin–orbit coupling, averaged over magnetic domains. The plasma frequency is Drude's, unscreened. All electrons are taken to have one mean free path λ, which isn't calculated. Correlations that make electrons heavier are left out.", "These are the figures of the magnetic order that is given, and can change much with that order.", "The remaining notes are on the crystal's structure and ground state.", "A non-collinear magnetic order, of which none was calculated, may be lower.", "r²SCAN can give a metal moments that are too large, or that the real one lacks, and can choose the wrong order.", "r²SCAN's large moments on Mn made several metals' volumes over 5% too large in our tests."], "caution": "The crystal's structure or ground state is in some doubt; see the notes after the results.", "values": {"plasma_frequency_eV": 1.68, "rms_fermi_velocity_1e5_m_per_s": 1.4, "resistivity_times_mean_free_path_1e-16_ohm_m2": 26.4, "lowest_plasma_frequency_eV": 1.64, "highest_plasma_frequency_eV": 1.69, "resistivity_times_mean_free_path_along_best_axis_1e-16_ohm_m2": 26.2, "resistivity_times_mean_free_path_along_worst_axis_1e-16_ohm_m2": 26.5}, "structure": {"cell": {"a": 4.992, "c": 8.219}, "sites": [["Nb", "4f", "1/3", "2/3", 0.0651], ["Mn", "6h", 0.8291, 0.6582, 0.25], ["Ru", "2a", 0, 0, 0]], "relaxed_in": "r²SCAN", "starting_structure": "a calculated one, made by putting other elements into a structure from the Materials Project or the Crystallography Open Database and relaxing it with the learned potential PET-OMat"}, "ground_state": {"method": "r²SCAN", "program": "dft", "energy_above_hull_meV_per_atom": 0, "magnetic_order": "antiferromagnetic"}, "notes_on_the_results": {"notes": ["The plasma frequency is 1.69 eV in the ab plane and 1.64 along c, with a root mean square of 1.68. On their own k-mesh, these sums have 0.81 states per eV and atom at the Fermi level.", "The resistivity times λ is 26.5 × 10⁻¹⁶ Ω m² in the ab plane and 26.2 along c, with a harmonic mean of 26.4.", "The remaining notes are on the crystal's structure and ground state.", "In its magnetic order, a distortion strains the crystal by up to 1.1% and shifts atoms by up to 0.09 Å, which is averaged out in the structure that is given."]}, "run_times": {"this_property": ["r²SCAN single point with band energies, 15 runs (24 atoms, 250 k-points, spin-polarised): from 65 s (bands at 73 k-points) to 2.3 min (bands at 160 k-points) on 16 vCPUs (AMD EPYC), summing to 28 min.", "BoltzTraP2, band interpolation and Boltzmann transport, 4 runs (24 atoms, 28 bands): from 6 s (73 irreducible k-points) to 10 s (1,260 irreducible k-points) on 4 vCPUs (AMD EPYC), summing to 31 s.", "Together these used 7.6 vCPU-hours."]}}